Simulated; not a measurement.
{"formula": "Ag2SnTeS2", "space_group": "Cmc2_1", "property": "surface energy and band edges", "of": {"face": "(0 1 0)", "termination": "2 Ag, with 2 S at 0.15 Å beneath it as cut"}, "method": {"name": "r²SCAN+rVV10 on a slab, with HSE06 for the band edges that are marked so", "program": "dft", "known_error": "In our tests on ten faces, ionisation energies were on average 0.4 eV off in HSE06 and 0.8 in r²SCAN, and up to 1.1 and 1.7 too low (MgO), and seven faces' affinities 0.3 and 0.4 eV off on average, and up to 0.9 and 1.2; the surface energy is untested."}, "notes": ["The cut breaks 4.6 Ag–S (2.54 Å) and 2.3 Sn–Te (2.79 Å) bonds per nm², for the two new faces together.", "The slab is bare and stoichiometric. A learned potential (PET-OMat) chose its cut and starting positions, from which r²SCAN+rVV10 relaxed it, with its middle held. A reconstruction may have been missed.", "The values leave out spin–orbit coupling.", "The remaining notes are on the crystal's structure and ground state.", "r²SCAN+rVV10 puts Cu's and Ag's filled d levels too high, so such a compound's gap is typically 0.6 to 1.1 eV too narrow, and can close."], "structure": {"cell": {"a": 12.358, "b": 7.323, "c": 7.091}, "sites": [["Ag", "8b", 0.1831, 0.1474, 0], ["Sn", "4a", 0, 0.3117, 0.4404], ["Te", "4a", 0, 0.3203, 0.8373], ["S", "8b", 0.1658, 0.1672, 0.3528]], "relaxed_in": "r²SCAN+rVV10", "starting_structure": "a calculated one from the Alexandria database", "slab": {"atoms": 60, "thickness_A": 18.3, "surface_cell": {"a": 7.09, "b": 12.36, "gamma": 90.0}}}, "values": {"surface_energy_J_per_m2": 0.36, "ionisation_energy_eV": 5.53, "electron_affinity_eV": 5.0, "ionisation_energy_hse06_eV": 5.88, "electron_affinity_hse06_eV": 4.78, "gap_at_face_eV": 0.52, "tensile_surface_stress_averaged_over_directions_N_per_m": 0.2, "outer_atoms_move_out_from_slab_middle_A": {"Ag": -0.91}}, "ground_state": {"method": "r²SCAN+rVV10", "program": "dft", "energy_above_hull_meV_per_atom": 79, "magnetic_order": "none"}, "run_times": {"this_property": ["The learned potential PET-OMat, first guess at the structure, which DFT may not use (12 atoms): 10 s on 4 vCPUs (AMD EPYC).", "The learned potential PET-OMat, screening and relaxations of candidate slabs, 3 runs (at most 128 atoms): from 52 s (1 face) to 3.9 min (12 faces) on 16 vCPUs, summing to 5.8 min.", "r²SCAN+rVV10 relaxation in a fixed cell, 7 runs (cell with vacuum): from 20 s (24 atoms, 16 k-points, 6 steps) to 1.8 min (36 atoms, 16 k-points, 4 steps) on 16 vCPUs, summing to 6.2 min.", "r²SCAN+rVV10 single point, 8 runs (cell with vacuum): from 23 s (36 atoms, 16 k-points) to 98 s (60 atoms, 12 k-points) on 16 vCPUs (Intel Xeon), summing to 5.0 min.", "r²SCAN+rVV10 single point, 5 runs: from 35 s (24 atoms, 9 k-points, cell with vacuum) to 62 s (12 atoms, 120 k-points) on 4 vCPUs (Intel Xeon), summing to 3.9 min.", "r²SCAN+rVV10 single point with band energies, 3 runs (cell with vacuum): from 28 s (36 atoms, 16 k-points, bands at 16 k-points) to 3.6 min (60 atoms, 12 k-points, bands at 14 k-points) on 16 vCPUs, summing to 5.2 min.", "r²SCAN+rVV10 single point with band energies, 2 runs (12 atoms, bands at 1 k-point): 27 s (64 k-points) and 29 s (60 k-points) on 4 vCPUs (Intel Xeon).", "HSE06 single point with band energies (12 atoms, 60 k-points, bands at 1 k-point): 21 s on 16 vCPUs (AMD EPYC).", "HSE06 single point, 3 runs (cell with vacuum): from 78 s (36 atoms, 6 k-points) to 2.7 min (24 atoms, 9 k-points) on 16 vCPUs, summing to 5.5 min.", "Together these used 7.8 vCPU-hours.", "These runs were for 4 cuts of its faces together."]}}